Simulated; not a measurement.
{"material": "amorphous SiO₂/largely crystalline HfO₂ with an oxide layer of 75% Y and 25% Gd", "family": "dipole layers between amorphous silica and largely crystalline hafnia", "design": {"dopant": "Y", "codopant": "Gd", "share": 25}, "added_cations_1e14_per_cm2": {"Gd": 1.81, "Y": 5.44}, "method": "Learned potentials made this structure. NEP89 quenched the two films, and PET-MAD relaxed them, and then, with every mass set to 25 u, melted the middle of the stack at 5000 K, held it at 3200 K for 4.5 ps, cooled it to 1400 K in 9 ps and then to 100 K, and relaxed it. r²SCAN in VASP at 420 eV (PAW, Γ point, dipole correction) then relaxed it for up to 12 steps, towards 0.12 eV/Å. Atoms tagged 0 stayed where the potentials put them, and those tagged 2 moved as one body. A threshold shift is the vacuum step of a blank, which is the same stack with a layer of HfO₂, less this stack's. The learned potential is poor for open 4f shells, so it melted Y in place of Gd, and only the DFT relaxation tells the two apart. There Gd is trivalent, with its 4f electrons held in the core, so their levels are left out of the gap. Our DFT code has no PAW file of Eu, Gd or Yb with 4f in the core, so VASP calculated these cells. The undoped ones are our DFT code's.", "check_against_measurements": "This method missed its check: for six elements, differences between mean shifts were 0.32 V off, where 0.25 was allowed and predicting no change gives 0.44. That supports a large change's direction, and not its size. The other quantities are unchecked. Measured with Gd alone, in other stacks: about −0.35 V from a cap of unknown dose, though +0.11 V without the gate's silicon overlayer (Caraveo-Frescas et al., Applied Physics Letters, 2012). Measured with Y alone, in other stacks: −0.14 V for 0.1 nm of its oxide, and −0.22 V for 0.7 nm (Zheng et al., IEEE Transactions on Electron Devices, 2022).", "limits": "There is no silicon channel, gate metal or fixed charge, and the layer was put at the interface by hand. The potentials have no explicit long-range electrostatics. PET-MAD's energies favour large dipoles more than r²SCAN's do, so it probably exaggerates differences between layers. The slab's free faces can set its gap. The melt's height is fixed by an assumed volume for each oxide, which the added thickness mostly repeats.", "note": "This is one small glass. Its step scatters from glass to glass by 0.6 to 1.2 V, depending on the layer, so only the mean of many is a prediction. A state's shares are of its weight inside VASP's PAW spheres, and another division would give other shares.", "zero_of_the_shifts": "The blank only adds HfO₂ to HfO₂, which should shift nothing, yet its vacuum step lies 0.26 ± 0.05 V from that of the stack with no layer, for an unknown cause. So the zero of these shifts is unsure by about that much, and those from the blank were mostly more negative than the measured ones.", "threshold_shift_of_all_cells_V": {"mean": -0.417, "standard_error": 0.066, "cells": 128, "mean_from_the_stack_with_no_layer": -0.152}, "r2SCAN": {"vacuum_step_hafnia_less_silica_eV": -2.258, "slab_gap_eV": 3.435, "highest_filled_state_shares": {"O": 0.96, "Si": 0.01, "Hf": 0.0, "Y": 0.03, "Gd": 0.0}, "lowest_empty_state_shares": {"O": 0.14, "Si": 0.0, "Hf": 0.86, "Y": 0.0, "Gd": 0.0}, "threshold_shift_V": 0.641, "largest_force_left_eV_per_angstrom": 0.257, "dopants": {"Gd": {"effective_coordination_number": 5.63, "oxygen_bond_angstrom": 2.309, "share_of_its_oxygens_on_Si": 0.25, "share_of_its_oxygens_on_Hf": 0.75}, "Y": {"effective_coordination_number": 4.55, "oxygen_bond_angstrom": 2.237, "share_of_its_oxygens_on_Si": 0.5, "share_of_its_oxygens_on_Hf": 0.5}}, "Si_O_Si_bridges": 41, "oxygens_on_one_Si": 14, "O_O_bonds": 0}, "structure_from_the_learned_potentials": {"cell_angstrom": [10.5, 10.5, 29.0], "elements": "O O O O Si O Si O O O O O Si O O Si Si Si O Si Si O O O Si O Si O O Si O O O Si O O O O O Si Si O O Si O O O O O Si Si O O O O O O Si Si O Si O O O Si Si O O Si O O Si O O Hf Hf O O O O O O O O O Hf Hf O Hf O Hf Hf Hf Hf O O Hf O Hf O O O O O O O O Hf Hf O Hf Hf Hf O O O Hf O O O O O O Hf O Hf O O O O O O Hf Hf O O O Hf O O O O Hf Hf Y O Gd Y O Y O Gd O O Y O Y O O O O O Y O", "tags": "10110000110111101011100100001110110111110001000101110100000011100101001011211212112221121211122221221211121222221122222121121111121221211112221211111111111111111111", "positions_angstrom": [[5.142, 7.463, 12.372], [8.443, 6.073, 7.709], [9.864, 3.317, 14.239], [5.557, 10.13, 11.91], [9.724, 2.888, 8.191], [2.887, 0.908, 7.895], [4.263, 3.494, 6.863], [10.034, 6.24, 5.7], [1.169, 9.17, 9.75], [1.804, 3.937, 14.825], [4.219, 4.968, 6.196], [10.492, 6.587, 9.824], [3.526, 1.786, 9.136], [5.925, 5.093, 11.395], [1.164, 7.947, 11.942], [7.697, 0.242, 5.72], [2.073, 1.733, 11.966], [8.454, 5.959, 6.076], [6.895, 1.653, 10.771], [1.623, 4.514, 16.379], [7.524, 5.093, 11.656], [3.634, 6.554, 8.058], [2.22, 6.694, 5.894], [1.335, 0.222, 11.923], [1.938, 1.7, 6.809], [7.77, 4.581, 5.486], [6.352, 8.117, 5.98], [4.83, 7.526, 5.836], [8.131, 5.736, 10.307], [5.976, 0.377, 10.54], [7.773, 5.686, 13.17], [3.028, 2.708, 6.107], [8.938, 8.859, 8.936], [9.278, 5.775, 9.158], [8.655, 2.882, 7.003], [9.192, 2.095, 9.558], [3.151, 1.57, 13.175], [8.205, 3.573, 11.764], [2.58, 2.003, 10.447], [8.436, 2.091, 11.043], [7.491, 9.409, 8.364], [9.236, 10.458, 5.277], [0.541, 7.594, 7.794], [1.734, 9.293, 11.27], [6.641, 9.567, 5.248], [3.904, 3.24, 8.455], [10.012, 4.357, 8.825], [6.709, 9.739, 9.696], [6.643, 8.289, 7.563], [4.684, 5.856, 12.153], [0.635, 3.982, 13.586], [3.328, 9.027, 11.148], [7.672, 0.173, 7.355], [9.65, 7.969, 13.484], [0.144, 10.117, 7.562], [0.609, 8.67, 5.393], [5.844, 3.1, 6.692], [0.024, 8.908, 8.642], [0.727, 7.261, 6.194], [7.322, 1.73, 5.168], [0.556, 7.134, 13.236], [9.082, 1.081, 12.106], [3.366, 5.842, 11.234], [1.306, 0.767, 5.637], [0.179, 10.134, 5.931], [4.517, 8.952, 12.324], [0.671, 2.4, 7.61], [0.417, 5.509, 13.016], [3.73, 6.478, 6.46], [7.495, 7.1, 5.434], [4.744, 0.904, 9.659], [7.357, 3.101, 6.075], [7.749, 7.356, 18.0], [2.085, 2.109, 19.798], [7.407, 7.178, 23.404], [0.8, 3.648, 19.582], [10.268, 7.154, 18.294], [8.555, 1.928, 23.831], [4.781, 3.812, 18.207], [8.881, 3.68, 22.018], [7.392, 2.076, 19.378], [0.017, 8.933, 20.093], [3.305, 5.425, 23.829], [0.907, 3.676, 21.826], [0.868, 8.928, 23.784], [0.976, 0.359, 19.77], [8.929, 1.793, 18.093], [8.556, 8.926, 23.832], [6.143, 3.677, 19.718], [6.156, 3.68, 21.819], [3.926, 8.969, 18.172], [2.818, 0.043, 14.887], [1.007, 6.965, 19.812], [7.407, 3.678, 23.405], [3.311, 8.932, 23.828], [6.114, 8.93, 23.773], [4.747, 8.93, 22.298], [6.11, 2.473, 14.6], [9.998, 8.929, 22.309], [3.31, 1.929, 23.828], [7.603, 8.957, 19.913], [3.626, 3.678, 22.011], [8.145, 2.169, 16.336], [4.514, 5.091, 13.563], [3.016, 9.161, 16.395], [3.631, 7.179, 22.018], [10.298, 0.24, 18.12], [4.746, 1.93, 22.298], [7.41, 0.177, 23.405], [0.866, 1.93, 23.786], [9.998, 1.93, 22.31], [2.16, 3.677, 23.408], [6.391, 0.146, 19.612], [7.728, 0.011, 17.908], [8.879, 7.182, 22.013], [6.11, 5.429, 23.776], [2.16, 7.178, 23.409], [6.157, 7.177, 21.817], [0.909, 7.181, 21.825], [5.03, 5.512, 20.186], [3.63, 0.181, 22.012], [9.666, 3.697, 18.257], [2.49, 7.501, 18.533], [2.165, 0.178, 23.41], [2.204, 5.222, 19.633], [6.483, 7.184, 19.604], [1.76, 3.379, 17.559], [10.099, 1.927, 20.15], [5.003, 1.852, 20.133], [0.862, 5.433, 23.777], [5.066, 7.175, 18.104], [8.552, 5.431, 23.828], [4.744, 5.428, 22.3], [3.777, 5.612, 18.423], [6.114, 1.931, 23.772], [5.031, 8.949, 20.059], [10.231, 5.413, 20.212], [8.951, 5.592, 17.76], [5.19, 0.12, 17.911], [8.883, 0.178, 22.019], [0.909, 0.178, 21.829], [6.158, 0.178, 21.819], [9.045, 8.935, 18.277], [9.994, 5.432, 22.304], [4.108, 3.192, 14.363], [9.531, 8.472, 16.307], [8.042, 7.493, 14.85], [6.532, 0.742, 15.892], [2.656, 10.293, 18.92], [1.168, 7.721, 16.425], [3.74, 1.504, 15.954], [3.579, 1.873, 18.224], [3.913, 9.377, 13.742], [7.576, 9.726, 14.724], [7.863, 3.818, 14.557], [0.327, 5.461, 16.532], [9.542, 10.3, 13.761], [7.422, 5.192, 19.215], [0.906, 0.03, 14.787], [1.552, 7.363, 14.446], [1.19, 3.028, 12.376], [2.931, 5.481, 16.603], [2.216, 6.61, 9.671], [8.059, 5.507, 16.013]]}, "structure_after_r2SCAN": {"cell_angstrom": [10.5, 10.5, 29.0], "elements": "O O O O Si O Si O O O O O Si O O Si Si Si O Si Si O O O Si O Si O O Si O O O Si O O O O O Si Si O O Si O O O O O Si Si O O O O O O Si Si O Si O O O Si Si O O Si O O Si O O Hf Hf O O O O O O O O O Hf Hf O Hf O Hf Hf Hf Hf O O Hf O Hf O O O O O O O O Hf Hf O Hf Hf Hf O O O Hf O O O O O O Hf O Hf O O O O O O Hf Hf O O O Hf O O O O Hf Hf Y O Gd Y O Y O Gd O O Y O Y O O O O O Y O", "tags": "10110000110111101011100100001110110111110001000101110100000011100101001011211212112221121211122221221211121222221122222121121111121221211112221211111111111111111111", "positions_angstrom": [[5.158, 7.594, 12.453], [8.443, 6.073, 7.709], [9.556, 3.415, 14.026], [5.552, 10.208, 11.868], [9.724, 2.888, 8.191], [2.887, 0.908, 7.895], [4.263, 3.494, 6.863], [10.034, 6.24, 5.7], [1.201, 9.165, 9.717], [1.443, 4.057, 14.473], [4.219, 4.968, 6.196], [10.467, 6.624, 9.814], [3.482, 1.806, 9.12], [5.781, 5.248, 11.202], [0.985, 8.076, 11.946], [7.697, 0.242, 5.72], [1.856, 1.871, 11.816], [8.454, 5.959, 6.076], [6.843, 1.69, 10.596], [1.276, 4.568, 16.051], [7.377, 5.127, 11.476], [3.634, 6.554, 8.058], [2.22, 6.694, 5.894], [1.271, 0.305, 11.84], [1.938, 1.7, 6.809], [7.77, 4.581, 5.486], [6.352, 8.117, 5.98], [4.83, 7.526, 5.836], [8.083, 5.777, 10.21], [5.934, 0.402, 10.472], [7.579, 5.72, 12.98], [3.028, 2.708, 6.107], [8.938, 8.876, 8.952], [9.282, 5.784, 9.128], [8.655, 2.882, 7.003], [9.207, 2.1, 9.564], [2.852, 1.847, 13.104], [8.004, 3.599, 11.652], [2.471, 2.117, 10.35], [8.359, 2.104, 10.988], [7.491, 9.409, 8.364], [9.236, 10.458, 5.277], [0.541, 7.594, 7.794], [1.663, 9.344, 11.262], [6.641, 9.567, 5.248], [3.904, 3.24, 8.455], [10.012, 4.357, 8.825], [6.661, 9.734, 9.67], [6.643, 8.289, 7.563], [4.647, 6.006, 12.12], [0.273, 4.06, 13.271], [3.262, 9.075, 11.248], [7.672, 0.173, 7.355], [9.385, 7.988, 13.39], [0.144, 10.117, 7.562], [0.609, 8.67, 5.393], [5.844, 3.1, 6.692], [0.024, 8.908, 8.642], [0.727, 7.261, 6.194], [7.322, 1.73, 5.168], [0.277, 7.154, 13.094], [8.908, 1.118, 12.128], [3.269, 6.046, 11.308], [1.306, 0.767, 5.637], [0.179, 10.134, 5.931], [4.502, 9.081, 12.347], [0.671, 2.4, 7.61], [0.088, 5.574, 12.687], [3.73, 6.478, 6.46], [7.495, 7.1, 5.434], [4.635, 0.887, 9.691], [7.357, 3.101, 6.075], [7.417, 7.435, 17.616], [1.655, 2.198, 19.455], [7.05, 7.295, 22.953], [0.392, 3.727, 19.12], [9.931, 7.395, 17.84], [8.197, 2.046, 23.38], [4.47, 3.912, 17.834], [8.524, 3.797, 21.568], [6.996, 2.215, 18.826], [-0.383, 9.044, 19.709], [2.947, 5.542, 23.378], [0.55, 3.793, 21.375], [0.511, 9.045, 23.333], [0.58, 0.45, 19.36], [8.58, 1.841, 17.59], [8.199, 9.044, 23.381], [5.843, 3.8, 19.287], [5.798, 3.798, 21.368], [3.568, 9.056, 17.84], [2.545, 0.237, 14.596], [0.65, 7.074, 19.34], [7.05, 3.796, 22.954], [2.953, 9.049, 23.377], [5.757, 9.047, 23.322], [4.389, 9.048, 21.847], [5.695, 2.579, 14.51], [9.641, 9.046, 21.858], [2.952, 2.046, 23.377], [7.201, 9.049, 19.52], [3.269, 3.796, 21.56], [7.997, 1.88, 15.719], [4.607, 5.236, 13.53], [2.742, 9.353, 16.08], [3.273, 7.296, 21.568], [9.942, 0.313, 17.697], [4.389, 2.048, 21.847], [7.053, 0.294, 22.954], [0.508, 2.047, 23.335], [9.64, 2.047, 21.86], [1.802, 3.794, 22.958], [6.025, 0.268, 19.213], [7.332, 0.115, 17.567], [8.522, 7.299, 21.562], [5.752, 5.547, 23.325], [1.802, 7.296, 22.958], [5.799, 7.294, 21.366], [0.552, 7.299, 21.374], [4.655, 5.629, 19.758], [3.272, 0.298, 21.561], [9.201, 3.753, 17.84], [2.154, 7.548, 18.065], [1.807, 0.295, 22.959], [1.812, 5.297, 19.139], [6.131, 7.272, 19.19], [1.276, 3.354, 17.181], [9.692, 2.015, 19.712], [4.682, 1.966, 19.751], [0.505, 5.55, 23.326], [4.726, 7.285, 17.702], [8.195, 5.548, 23.377], [4.386, 5.545, 21.849], [3.44, 5.726, 18.026], [5.756, 2.049, 23.321], [4.653, 9.065, 19.681], [9.855, 5.547, 19.711], [8.672, 5.708, 17.434], [4.813, 0.199, 17.567], [8.525, 0.296, 21.568], [0.551, 0.295, 21.378], [5.8, 0.295, 21.368], [8.629, 9.051, 17.922], [9.636, 5.549, 21.853], [3.773, 3.52, 14.433], [9.044, 8.826, 15.936], [7.522, 7.458, 14.467], [6.07, 0.691, 15.53], [2.268, 10.334, 18.611], [0.716, 8.274, 15.992], [3.323, 1.649, 15.736], [3.211, 1.975, 17.939], [3.948, 9.64, 13.747], [7.042, 9.682, 14.381], [7.527, 3.789, 14.3], [0.066, 5.568, 16.374], [9.109, 10.346, 13.892], [7.085, 5.343, 18.905], [0.662, -0.265, 14.676], [1.273, 7.169, 14.346], [0.816, 3.085, 12.071], [2.81, 5.172, 16.201], [2.18, 6.63, 9.624], [7.737, 5.504, 15.741]]}, "run_times": ["melt and quench of 2 cells with the learned potential PET-MAD, 64 runs (164 atoms): 2,762 to 4,802 s each on 4 vCPUs (AMD EPYC, Intel Xeon).", "r²SCAN relaxation in VASP, 128 runs (164 atoms): 996 to 7,577 s each on 16 vCPUs (AMD EPYC, Intel Xeon).", "HSE06 single point in VASP, 4 runs (164 atoms): 1,537 to 2,194 s each on 16 vCPUs (AMD EPYC, Intel Xeon)."]}